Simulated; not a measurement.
{"formula": "V25O32", "space_group": "P1", "property": "magnetic ground state among collinear orders", "method": {"name": "r²SCAN+U (U = 1 eV on V)", "program": "dft", "known_error": "On oxides and halides with a U in our tests, it told rightly whether a magnet has a net moment or is an antiferromagnet in 158 of 184, missed measured ordered moments by 0.3 μB on average, and gave an order to 10 of 11 that really have none. Its competing phases and elements may have used any of our builds. Put on one zero, their energies agreed within 0.13 meV per atom in nine of ten, but about one magnetic run in fifty ended in another state."}, "notes": ["The moments are spins alone, and a site's is that within a sphere whose radius is about 0.4 of its atom's shortest bond.", "A label such as V3 counts that element's sites, in the structure's order.", "In our tests on oxides, the gap in r²SCAN with a U missed measured ones by 0.5 eV on average, and was about as often too wide as too narrow.", "With a U, an order of the d orbitals can distort a crystal far more than it really does."], "caution": "Some of these results are doubtful; see the notes after them.", "structure": {"cell": {"a": 8.397, "b": 9.374, "c": 9.381, "alpha": 79.14, "beta": 63.73, "gamma": 64.07}, "sites": [["V", "1a", 0, 0, 0], ["V", "1a", 0.001, 0.1343, 0.6178], ["V", "1a", 0.1238, 0.2699, 0.9837], ["V", "1a", 0.1274, 0.497, 0.7569], ["V", "1a", 0.1281, 0.0155, 0.2366], ["V", "1a", 0.1296, 0.7562, 0.494], ["V", "1a", 0.2518, 0.2567, 0.2504], ["V", "1a", 0.2598, 0.7614, 0.7369], ["V", "1a", 0.2619, 0.6323, 0.1146], ["V", "1a", 0.3729, 0.2592, 0.4879], ["V", "1a", 0.3744, 0.9939, 0.7383], ["V", "1a", 0.4909, 0.7578, 0.2619], ["V", "1a", 0.5062, 0.2595, 0.7528], ["V", "1a", 0.5072, 0.9938, 0.9899], ["V", "1a", 0.514, 0.497, 0.4852], ["V", "1a", 0.6246, 0.256, 0.9925], ["V", "1a", 0.6283, 0.9874, 0.2632], ["V", "1a", 0.6313, 0.5183, 0.7348], ["V", "1a", 0.739, 0.7656, 0.7573], ["V", "1a", 0.7449, 0.2625, 0.2589], ["V", "1a", 0.7549, 0.5014, 0.9966], ["V", "1a", 0.7653, 0.9909, 0.499], ["V", "1a", 0.8817, 0.5146, 0.26], ["V", "1a", 0.887, 0.7601, 0.994], ["V", "1a", 0.9931, 0.5163, 0.494], ["O", "1a", 0.0013, 0.004, 0.486], ["O", "1a", 0.0115, 0.2673, 0.2262], ["O", "1a", 0.0167, 0.7386, 0.746], ["O", "1a", 0.1238, 0.9988, 0.7514], ["O", "1a", 0.1275, 0.2677, 0.49], ["O", "1a", 0.1311, 0.5027, 0.2531], ["O", "1a", 0.1307, 0.7603, 0.9847], ["O", "1a", 0.2403, 0.028, 0.9853], ["O", "1a", 0.2399, 0.5055, 0.5143], ["O", "1a", 0.256, 0.7666, 0.2474], ["O", "1a", 0.2702, 0.2504, 0.737], ["O", "1a", 0.3816, 0.7365, 0.4929], ["O", "1a", 0.3833, 0.2406, 0.9983], ["O", "1a", 0.3872, 0.0048, 0.2345], ["O", "1a", 0.3883, 0.5101, 0.7267], ["O", "1a", 0.499, 0.7505, 0.7487], ["O", "1a", 0.5115, 0.2355, 0.2443], ["O", "1a", 0.5199, 0.0155, 0.4923], ["O", "1a", 0.5198, 0.4984, 0.9775], ["O", "1a", 0.6137, 0.0086, 0.7457], ["O", "1a", 0.6174, 0.2496, 0.5047], ["O", "1a", 0.6374, 0.7528, 0.005], ["O", "1a", 0.6422, 0.5091, 0.2463], ["O", "1a", 0.7411, 0.7589, 0.238], ["O", "1a", 0.7419, 0.0028, 0.0171], ["O", "1a", 0.7419, 0.2716, 0.7538], ["O", "1a", 0.7524, 0.5016, 0.5016], ["O", "1a", 0.8651, 0.2494, 0.0142], ["O", "1a", 0.8662, 0.0179, 0.2527], ["O", "1a", 0.8703, 0.525, 0.7439], ["O", "1a", 0.8732, 0.7611, 0.5175], ["O", "1a", 0.9953, 0.5151, 0.0046]], "relaxed_in": "r²SCAN+U (U = 1 eV on V)", "starting_structure": "a calculated one from the Materials Project"}, "values": {"magnetic_order": "antiferromagnetic", "kind_of_order_is_decided_in_this_method": true, "net_moment_μB_per_formula_unit": 0.0, "site_moments_μB": {"V3": [1.79, -1.79], "V4": [1.81, -1.81], "V6": [1.88, -1.88], "V5": [2.12, -2.12], "V18": [1.52, -1.52], "V17": [1.49, -1.49], "V16": [1.78, -1.78], "V22": [1.59, -1.59], "V12": [1.62, -1.62], "V8": [1.72, -1.72], "V25": [1.8, -1.8], "V7": [1.79, -1.79], "V1": [1.84, -1.84], "V21": [2.05, -2.05], "V13": [1.85, -1.85], "V19": [1.74, -1.74], "V15": [1.72, -1.72], "V20": [1.86, -1.86], "V14": [1.83, -1.83], "V11": [1.87, -1.87], "V23": [1.8, -1.8], "V10": [1.77, -1.77], "V24": [1.75, -1.75], "V9": [1.48, -1.48], "V2": [1.49, -1.49], "O29": [0.04, -0.04], "O16": [0.04, -0.04]}, "list_of_orders": [{"order": "the ground state's order (spins opposed in none of the V–V pairs at 2.73 Å, none at 2.86 Å, 3/5 at 2.93 Å, half at 3.99 Å, all at 4.01 Å and half at 4.03 Å)", "energy_meV_per_magnetic_atom": -101}, {"order": "spins opposed in none of the V–V pairs at 2.73 Å, none at 2.86 Å, 2/5 at 2.93 Å, none at 3.99 Å, all at 4.01 Å and none at 4.03 Å", "energy_meV_per_magnetic_atom": -98}, {"order": "spins opposed in none of the V–V pairs at 2.73 Å, none at 2.86 Å, 4/5 at 2.93 Å, none at 3.99 Å, all at 4.01 Å and all at 4.03 Å", "energy_meV_per_magnetic_atom": -78}, {"order": "spins opposed in half of the V–V pairs at 2.73 Å, none at 2.86 Å, 3/5 at 2.93 Å, none at 3.99 Å, none at 4.01 Å and none at 4.03 Å", "energy_meV_per_magnetic_atom": -77}, {"order": "parallel spins", "energy_meV_per_magnetic_atom": 0}]}, "ground_state": {"method": "r²SCAN+U", "program": "dft", "energy_above_hull_meV_per_atom": 11}, "notes_on_the_results": {"notes": ["By their coarse meshes of k-points, the list's energies can be several meV off.", "The crystal's relaxation began in space group C2 with 57 atoms in the primitive cell, and didn't keep that symmetry.", "Spins are parallel out to 2.84 Å, and opposed in all of the V12–V17 pairs at 2.86 Å and in all of the V21–V3 pairs at 2.86 Å. The pairs that O bridges at over 140° are V–O–V at 3.99 to 4.27 Å (163 to 175°), 68% opposed.", "This is the lowest state found from 62 collinear starts. The list's distances and energies, per V, are from rougher runs with fewer k-points, on the structure relaxed from parallel spins. With the two compared states relaxed and with the full k-points, this state lies 125 meV per V below parallel spins. The list leaves out further states, from −74 up.", "The electrons with a U may settle in several states, and this is the lowest that a search found in this cell. The orbitals with a U have less symmetry than the starting structure, and the atoms were free to follow."]}}